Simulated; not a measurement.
{"formula": "MnSn", "space_group": "P6/mmm", "property": "Mössbauer parameters", "of": {"nucleus": "119Sn"}, "method": {"name": "r²SCAN", "program": "dft", "known_error": "In our tests its isomer shifts missed 27 measured ones by 0.12 mm/s on average, and its splittings were typically a quarter off, and too large for tin(II)."}, "notes": ["The parameters are for atoms at rest. Velocities are for the γ ray of 23.87 keV. The splitting has the sign of eQVzz, for the excited level's tabulated quadrupole moment Q of −132 mb (Stone, IAEA, INDC(NDS)-0833, 2021). A site's number counts its element's sites in the structure's order.", "The hyperfine field rests on the calculated magnetic order, leaves out its orbital and dipolar parts, and isn't given as a value. At Sb in Pd₂MnSb it was 15% too large (Phys. Rev. C 13, OSTI 7362589).", "The isomer shift is against CaSnO₃ or SnO₂, from the density at the nucleus by a straight line that is fitted to the measured shifts of 27 sites. How well it ranks similar crystals hasn't been tested.", "Spin–orbit coupling is left out, which can move the gradients at and beside Sn. In our tests it moved some heavy elements' by next to nothing, and Bi's in Bi₂Se₃ by over half.", "The gradients are those of the magnetic state, whose order, uneven filling of the orbitals or slight distortion can give a site a gradient or an asymmetry that the structure's symmetry forbids.", "A range runs over a site's atoms, which the magnetic state makes differ.", "The remaining notes are on the crystal's structure and ground state.", "r²SCAN puts grey tin, the reference for Sn, about 0.1 eV per atom too far below white tin, the metal (against the real difference in Mehl et al., arXiv:2010.07168). So a metal's formation energy can be about 0.1 eV too high for each Sn atom, as our fit to measured intermetallics also finds, with a wide scatter. That changes its energy above the hull only where elemental Sn is a competing phase.", "r²SCAN can give a metal moments that are too large, or that the real one lacks, and can choose the wrong order.", "r²SCAN's large moments on Mn made several metals' volumes over 5% too large in our tests."], "caution": "The crystal's structure or ground state is in some doubt; see the notes after the results.", "values": {"sites": {"Sn1": {"isomer_shift_mm_per_s": 2.03, "quadrupole_splitting_mm_per_s": -2.97, "Vzz_1e21_V_per_m2": 35.8, "asymmetry": 0.07, "Vzz_axis": "along c", "contact_hyperfine_field_T": null}, "Sn2": {"isomer_shift_mm_per_s": 1.94, "quadrupole_splitting_mm_per_s": {"from": 1.77, "to": 1.87}, "Vzz_1e21_V_per_m2": {"from": -22.5, "to": -21.1}, "asymmetry": {"from": 0.16, "to": 0.25}, "Vzz_axis": "along c", "contact_hyperfine_field_T": null}}, "mean_isomer_shift_mm_per_s": 1.97}, "structure": {"cell": {"a": 5.524, "c": 4.559}, "sites": [["Mn", "3f", 0.5, 0, 0], ["Sn", "1a", 0, 0, 0], ["Sn", "2d", "1/3", "2/3", 0.5]], "relaxed_in": "r²SCAN", "starting_structure": "a calculated one from the Open Quantum Materials Database"}, "ground_state": {"method": "r²SCAN", "program": "dft", "energy_above_hull_meV_per_atom": 10, "magnetic_order": "antiferromagnetic"}, "notes_on_the_results": {"notes": ["At Sn1 the calculation gives a contact hyperfine field of size 3.9 T.", "At Sn2 the calculation gives a contact hyperfine field of size 9.2 to 9.8 T.", "By Löwdin's projections, Sn1's valence shell holds 1.60 s and 2.97 p electrons, of which the p orbital along the axis of Vzz holds 0.71 electrons, and the two across it 1.13 each on average; Sn2's valence shell holds 1.53 s and 3.02 p electrons, of which the p orbital along the axis of Vzz holds 1.22 electrons, and the two across it 0.90 each on average. These counts move charge from anions to cations, so they compare only between sites with like neighbours, and to about 0.03 electron. In our tests such counts followed large changes of a gradient, but not always those of about 10%. In a few test crystals an s electron was worth about +3.6 mm/s of shift, and a p electron −0.4.", "The remaining notes are on the crystal's structure and ground state.", "In its magnetic order, a distortion strains the crystal by up to 0.3% and shifts atoms by up to 0.05 Å, which is averaged out in the structure that is given."]}, "run_times": {"this_property": ["r²SCAN single point with electric field gradients, 2 runs (12 atoms, spin-polarised): 69 s (378 k-points) and 2.0 min (792 k-points) on 16 vCPUs (AMD EPYC).", "r²SCAN single point (12 atoms, 378 k-points, spin-polarised): 78 s on 16 vCPUs (AMD EPYC).", "Together these used 71 vCPU-minutes."]}}